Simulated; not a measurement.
{"material": "amorphous Ta₀.₉In₀.₁O₂.₄ on GaN", "family": "amorphous insulators on GaN and silicon carbide", "design": {"channel": "GaN", "host": "Ta", "guest": "In", "share": 0.1, "nitrogen": 0}, "what": "one periodic stack of amorphous Ta₀.₉In₀.₁O₂.₄ and GaN(0001), with two interfaces", "formula": "Ga120In3Ta27H18N120O81", "method": "Quenched from the melt with the learned potential PET-MAD, and partly relaxed in r²SCAN with the channel's inner planes held. The barriers use this stack's line-up, HSE06 edges for the channel, and dielectric-dependent PBE0 edges for the vibrating glass. The channel is two mirrored halves, whose backs are capped with hydrogen and face each other across a gap.", "check_against_measurements": {"summary": "Barriers for holes were compared with 18 photoemission values from three groups, mostly of simple oxides on GaN. A change of insulator within one group's values was 0.63 eV off, against 1.03 eV for predicting no change, but among the metal oxides alone it was hardly better than predicting no change. Barriers for electrons failed the same check (1.6 eV off, no better than no change), and oxynitrides, the interface's own dipole and the other properties are unchecked.", "properties": {"barrier for holes": {"bar": "missed, with an error in a change of 0.63 eV, where 0.5 was allowed and predicting no change gives 1.03", "least_change_taken_as_resolved": "0.65 eV"}}, "failed": {"barrier for electrons": "an error in a change of 1.63 eV, against a bar of 0.50 and 1.60 for predicting no change"}}, "known_limit": "Against 12 measured cases on GaN and SiC, ten of this method's conduction edges were within about 0.8 eV, as often high as low. MgO's was about 3 eV too low, and that of an oxide of Al and Ti 1.5 eV too high. So a change in the barrier for electrons between insulators was no better than predicting none.", "caveats": ["By our own rule, a cell is partly crystallised if its cations' strongest Bragg peak is over half a perfect crystal's. Glassy ones have 0.15 to 0.4 of it, and some lie between.", "The hybrid's gaps of these glasses can miss those of real films by about 2 eV either way. Silica's is 9.9 eV against a measured 8.9 (Afanas'ev and Stesmans, 2000), and MgO's barriers on GaN are 2.3 eV for holes and 0.1 for electrons, against a measured 1.2 and 2.8 (Supardan and colleagues, 2019)."], "against_photoemission": "This very pair wasn't compared. In the check's Ta₂O₅ on GaN, the insulator's conduction edge over the channel's valence edge is 0.78 eV above one group's measured value, and the barrier for holes is 0.44 eV above one group's measured value. This design may miss by another amount.", "quench_ps": 13.8, "partly_crystallised": false, "strongest_bragg_peak_of_the_cations": 0.291, "barriers_ev": {"electrons": 1.246, "holes": 1.109}, "r2scan_gap_at_one_k_point_ev": 2.183, "largest_force_left_ev_angstrom": 0.062, "structure_from_learned_potential": {"lattice_angstrom": [[9.567, 5.524, 0.0], [-9.567, 5.524, 0.0], [0.0, 0.0, 46.99]], "sites_fractional": [["Ga", 0.9964, 0.4994, 0.5976], ["Ga", 0.1633, 0.8354, 0.5985], ["Ga", 0.9957, 0.0026, 0.5959], ["Ga", 0.1627, 0.3344, 0.5967], ["Ga", 0.3311, 0.6685, 0.5995], ["Ga", 0.3286, 0.1689, 0.5959], ["Ga", 0.4996, 0.5077, 0.5998], ["Ga", 0.6704, 0.8354, 0.5977], ["Ga", 0.4983, 0.9996, 0.5961], ["Ga", 0.6601, 0.3291, 0.5955], ["Ga", 0.8296, 0.6651, 0.596], ["Ga", 0.8314, 0.168, 0.5966], ["N", 0.1632, 0.6684, 0.5848], ["N", 0.3309, 0.0003, 0.5837], ["N", 0.1623, 0.1689, 0.5824], ["N", 0.3299, 0.5026, 0.5845], ["N", 0.4995, 0.8316, 0.5847], ["N", 0.4968, 0.3375, 0.5844], ["N", 0.6661, 0.6684, 0.583], ["N", 0.8321, 0.004, 0.5823], ["N", 0.6641, 0.1663, 0.5825], ["N", 0.8292, 0.4965, 0.583], ["N", 0.997, 0.834, 0.5838], ["N", 0.9964, 0.3351, 0.5829], ["Ga", 0.1664, 0.6669, 0.5427], ["Ga", 0.3328, 0.9997, 0.5421], ["Ga", 0.1657, 0.1672, 0.5415], ["Ga", 0.3332, 0.5008, 0.5428], ["Ga", 0.5001, 0.8324, 0.5426], ["Ga", 0.4996, 0.3348, 0.5423], ["Ga", 0.6663, 0.6668, 0.542], ["Ga", 0.8331, 0.0005, 0.5415], ["Ga", 0.6669, 0.1667, 0.5414], ["Ga", 0.8334, 0.4995, 0.5417], ["Ga", 0.9998, 0.8334, 0.5421], ["Ga", 0.9995, 0.3336, 0.5418], ["N", 0.0, 0.5, 0.5282], ["N", 0.1667, 0.8333, 0.5282], ["N", 0.0, 0.0, 0.5282], ["N", 0.1667, 0.3333, 0.5282], ["N", 0.3333, 0.6667, 0.5282], ["N", 0.3333, 0.1667, 0.5282], ["N", 0.5, 0.5, 0.5282], ["N", 0.6667, 0.8333, 0.5282], ["N", 0.5, 0.0, 0.5282], ["N", 0.6667, 0.3333, 0.5282], ["N", 0.8333, 0.6667, 0.5282], ["N", 0.8333, 0.1667, 0.5282], ["Ga", 0.0, 0.5, 0.4866], ["Ga", 0.1667, 0.8333, 0.4866], ["Ga", 0.0, 0.0, 0.4866], ["Ga", 0.1667, 0.3333, 0.4866], ["Ga", 0.3333, 0.6667, 0.4866], ["Ga", 0.3333, 0.1667, 0.4866], ["Ga", 0.5, 0.5, 0.4866], ["Ga", 0.6667, 0.8333, 0.4866], ["Ga", 0.5, 0.0, 0.4866], ["Ga", 0.6667, 0.3333, 0.4866], ["Ga", 0.8333, 0.6667, 0.4866], ["Ga", 0.8333, 0.1667, 0.4866], ["N", 0.1667, 0.6667, 0.4729], ["N", 0.3333, 1.0, 0.4729], ["N", 0.1667, 0.1667, 0.4729], ["N", 0.3333, 0.5, 0.4729], ["N", 0.5, 0.8333, 0.4729], ["N", 0.5, 0.3333, 0.4729], ["N", 0.6667, 0.6667, 0.4729], ["N", 0.8333, 1.0, 0.4729], ["N", 0.6667, 0.1667, 0.4729], ["N", 0.8333, 0.5, 0.4729], ["N", 0.0, 0.8333, 0.4729], ["N", 1.0, 0.3333, 0.4729], ["Ga", 0.1667, 0.6667, 0.4313], ["Ga", 0.3333, 1.0, 0.4313], ["Ga", 0.1667, 0.1667, 0.4313], ["Ga", 0.3333, 0.5, 0.4313], ["Ga", 0.5, 0.8333, 0.4313], ["Ga", 0.5, 0.3333, 0.4313], ["Ga", 0.6667, 0.6667, 0.4313], ["Ga", 0.8333, 1.0, 0.4313], ["Ga", 0.6667, 0.1667, 0.4313], ["Ga", 0.8333, 0.5, 0.4313], ["Ga", 0.0, 0.8333, 0.4313], ["Ga", 1.0, 0.3333, 0.4313], ["N", 0.0, 0.5, 0.4177], ["N", 0.1667, 0.8333, 0.4177], ["N", 0.0, 0.0, 0.4177], ["N", 0.1667, 0.3333, 0.4177], ["N", 0.3333, 0.6667, 0.4177], ["N", 0.3333, 0.1667, 0.4177], ["N", 0.5, 0.5, 0.4177], ["N", 0.6667, 0.8333, 0.4177], ["N", 0.5, 0.0, 0.4177], ["N", 0.6667, 0.3333, 0.4177], ["N", 0.8333, 0.6667, 0.4177], ["N", 0.8333, 0.1667, 0.4177], ["Ga", 0.0, 0.5, 0.376], ["Ga", 0.1667, 0.8333, 0.376], ["Ga", 0.0, 0.0, 0.376], ["Ga", 0.1667, 0.3333, 0.376], ["Ga", 0.3333, 0.6667, 0.376], ["Ga", 0.3333, 0.1667, 0.376], ["Ga", 0.5, 0.5, 0.376], ["Ga", 0.6667, 0.8333, 0.376], ["Ga", 0.5, 0.0, 0.376], ["Ga", 0.6667, 0.3333, 0.376], ["Ga", 0.8333, 0.6667, 0.376], ["Ga", 0.8333, 0.1667, 0.376], ["N", 0.1667, 0.6667, 0.3624], ["N", 0.3333, 1.0, 0.3624], ["N", 0.1667, 0.1667, 0.3624], ["N", 0.3333, 0.5, 0.3624], ["N", 0.5, 0.8333, 0.3624], ["N", 0.5, 0.3333, 0.3624], ["N", 0.6667, 0.6667, 0.3624], ["N", 0.8333, 1.0, 0.3624], ["N", 0.6667, 0.1667, 0.3624], ["N", 0.8333, 0.5, 0.3624], ["N", 0.0, 0.8333, 0.3624], ["N", 1.0, 0.3333, 0.3624], ["H", 0.3333, 1.0, 0.3407], ["H", 0.1667, 0.1667, 0.3407], ["H", 0.3333, 0.5, 0.3407], ["H", 0.5, 0.8333, 0.3407], ["H", 0.6667, 0.6667, 0.3407], ["H", 0.6667, 0.1667, 0.3407], ["H", 0.8333, 0.5, 0.3407], ["H", 0.0, 0.8333, 0.3407], ["H", 1.0, 0.3333, 0.3407], ["Ga", 0.0019, 0.5019, 0.9998], ["Ga", 0.1687, 0.8369, 0.0], ["Ga", 0.0005, 0.0023, 0.0014], ["Ga", 0.1705, 0.3388, 0.0019], ["Ga", 0.3365, 0.6753, 1.0], ["Ga", 0.3367, 0.1702, 0.0003], ["Ga", 0.4995, 0.5007, 0.9994], ["Ga", 0.6676, 0.8356, 0.9998], ["Ga", 0.5025, 0.0041, 0.0009], ["Ga", 0.6652, 0.3353, 0.0013], ["Ga", 0.837, 0.6641, 0.9968], ["Ga", 0.8319, 0.1709, 0.0022], ["N", 0.1674, 0.6703, 0.0135], ["N", 0.3355, 0.003, 0.0139], ["N", 0.1696, 0.1694, 0.0139], ["N", 0.3361, 0.5072, 0.0132], ["N", 0.5039, 0.8386, 0.0146], ["N", 0.4996, 0.3361, 0.0145], ["N", 0.6706, 0.6678, 0.0115], ["N", 0.8329, 0.0026, 0.0139], ["N", 0.667, 0.1696, 0.0146], ["N", 0.834, 0.5004, 0.0136], ["N", 0.9987, 0.8335, 0.0125], ["N", 0.0013, 0.3358, 0.0144], ["Ga", 0.1669, 0.6671, 0.055], ["Ga", 0.3337, 0.0004, 0.0553], ["Ga", 0.1675, 0.1669, 0.0554], ["Ga", 0.3344, 0.5016, 0.0551], ["Ga", 0.5007, 0.8341, 0.0555], ["Ga", 0.4998, 0.3336, 0.0555], ["Ga", 0.6678, 0.6667, 0.0541], ["Ga", 0.8328, 0.9999, 0.0554], ["Ga", 0.6664, 0.1669, 0.0558], ["Ga", 0.8336, 0.5005, 0.0549], ["Ga", 0.9993, 0.8324, 0.0547], ["Ga", 0.0002, 0.3341, 0.0556], ["N", 0.0, 0.5, 0.0689], ["N", 0.1667, 0.8333, 0.0689], ["N", 0.0, 0.0, 0.0689], ["N", 0.1667, 0.3333, 0.0689], ["N", 0.3333, 0.6667, 0.0689], ["N", 0.3333, 0.1667, 0.0689], ["N", 0.5, 0.5, 0.0689], ["N", 0.6667, 0.8333, 0.0689], ["N", 0.5, 0.0, 0.0689], ["N", 0.6667, 0.3333, 0.0689], ["N", 0.8333, 0.6667, 0.0689], ["N", 0.8333, 0.1667, 0.0689], ["Ga", 0.0, 0.5, 0.1105], ["Ga", 0.1667, 0.8333, 0.1105], ["Ga", 0.0, 0.0, 0.1105], ["Ga", 0.1667, 0.3333, 0.1105], ["Ga", 0.3333, 0.6667, 0.1105], ["Ga", 0.3333, 0.1667, 0.1105], ["Ga", 0.5, 0.5, 0.1105], ["Ga", 0.6667, 0.8333, 0.1105], ["Ga", 0.5, 0.0, 0.1105], ["Ga", 0.6667, 0.3333, 0.1105], ["Ga", 0.8333, 0.6667, 0.1105], ["Ga", 0.8333, 0.1667, 0.1105], ["N", 0.1667, 0.6667, 0.1242], ["N", 0.3333, 1.0, 0.1242], ["N", 0.1667, 0.1667, 0.1242], ["N", 0.3333, 0.5, 0.1242], ["N", 0.5, 0.8333, 0.1242], ["N", 0.5, 0.3333, 0.1242], ["N", 0.6667, 0.6667, 0.1242], ["N", 0.8333, 1.0, 0.1242], ["N", 0.6667, 0.1667, 0.1242], ["N", 0.8333, 0.5, 0.1242], ["N", 0.0, 0.8333, 0.1242], ["N", 1.0, 0.3333, 0.1242], ["Ga", 0.1667, 0.6667, 0.1658], ["Ga", 0.3333, 1.0, 0.1658], ["Ga", 0.1667, 0.1667, 0.1658], ["Ga", 0.3333, 0.5, 0.1658], ["Ga", 0.5, 0.8333, 0.1658], ["Ga", 0.5, 0.3333, 0.1658], ["Ga", 0.6667, 0.6667, 0.1658], ["Ga", 0.8333, 1.0, 0.1658], ["Ga", 0.6667, 0.1667, 0.1658], ["Ga", 0.8333, 0.5, 0.1658], ["Ga", 0.0, 0.8333, 0.1658], ["Ga", 1.0, 0.3333, 0.1658], ["N", 0.0, 0.5, 0.1794], ["N", 0.1667, 0.8333, 0.1794], ["N", 0.0, 0.0, 0.1794], ["N", 0.1667, 0.3333, 0.1794], ["N", 0.3333, 0.6667, 0.1794], ["N", 0.3333, 0.1667, 0.1794], ["N", 0.5, 0.5, 0.1794], ["N", 0.6667, 0.8333, 0.1794], ["N", 0.5, 0.0, 0.1794], ["N", 0.6667, 0.3333, 0.1794], ["N", 0.8333, 0.6667, 0.1794], ["N", 0.8333, 0.1667, 0.1794], ["Ga", 0.0, 0.5, 0.2211], ["Ga", 0.1667, 0.8333, 0.2211], ["Ga", 0.0, 0.0, 0.2211], ["Ga", 0.1667, 0.3333, 0.2211], ["Ga", 0.3333, 0.6667, 0.2211], ["Ga", 0.3333, 0.1667, 0.2211], ["Ga", 0.5, 0.5, 0.2211], ["Ga", 0.6667, 0.8333, 0.2211], ["Ga", 0.5, 0.0, 0.2211], ["Ga", 0.6667, 0.3333, 0.2211], ["Ga", 0.8333, 0.6667, 0.2211], ["Ga", 0.8333, 0.1667, 0.2211], ["N", 0.1667, 0.6667, 0.2347], ["N", 0.3333, 1.0, 0.2347], ["N", 0.1667, 0.1667, 0.2347], ["N", 0.3333, 0.5, 0.2347], ["N", 0.5, 0.8333, 0.2347], ["N", 0.5, 0.3333, 0.2347], ["N", 0.6667, 0.6667, 0.2347], ["N", 0.8333, 1.0, 0.2347], ["N", 0.6667, 0.1667, 0.2347], ["N", 0.8333, 0.5, 0.2347], ["N", 0.0, 0.8333, 0.2347], ["N", 1.0, 0.3333, 0.2347], ["H", 0.3333, 1.0, 0.2564], ["H", 0.1667, 0.1667, 0.2564], ["H", 0.3333, 0.5, 0.2564], ["H", 0.5, 0.8333, 0.2564], ["H", 0.6667, 0.6667, 0.2564], ["H", 0.6667, 0.1667, 0.2564], ["H", 0.8333, 0.5, 0.2564], ["H", 0.0, 0.8333, 0.2564], ["H", 1.0, 0.3333, 0.2564], ["O", 0.3137, 0.2879, 0.9105], ["Ta", 0.1754, 0.1465, 0.8791], ["O", 0.0924, 0.8328, 0.8184], ["O", 0.2748, 0.8208, 0.8598], ["O", 0.0185, 0.1686, 0.9078], ["O", 0.535, 0.0746, 0.6927], ["O", 0.2705, 0.5642, 0.8717], ["O", 0.4591, 0.2125, 0.7319], ["O", 0.1862, 0.8746, 0.9614], ["O", 0.6214, 0.8085, 0.7405], ["O", 0.6037, 0.4854, 0.9079], ["Ta", 0.3003, 0.0071, 0.9353], ["O", 0.875, 0.8223, 0.7434], ["Ta", 0.84, 0.1771, 0.7652], ["O", 0.8266, 0.706, 0.8461], ["O", 0.2691, 0.0687, 0.8561], ["Ta", 0.7204, 0.6456, 0.8811], ["O", 0.0419, 0.5838, 0.8017], ["O", 0.0293, 0.4128, 0.8423], ["O", 0.024, 0.9794, 0.6874], ["O", 0.2446, 0.451, 0.8086], ["O", 0.8301, 0.1766, 0.6363], ["Ta", 0.0687, 0.43, 0.8015], ["O", 0.8683, 0.6347, 0.8995], ["O", 0.4963, 0.5559, 0.636], ["O", 0.1437, 0.5036, 0.6835], ["O", 0.8208, 0.3212, 0.6777], ["Ta", 0.5902, 0.9275, 0.7174], ["O", 0.9744, 0.4837, 0.6378], ["O", 0.6529, 0.8424, 0.9607], ["In", 0.6013, 0.6052, 0.6727], ["O", 0.4389, 0.9233, 0.8149], ["O", 0.6553, 0.3116, 0.6371], ["O", 0.4409, 0.6836, 0.8248], ["O", 0.8599, 0.6391, 0.9584], ["O", 0.7542, 0.7991, 0.6867], ["O", 0.3668, 0.0908, 0.8001], ["O", 0.1123, 0.6427, 0.9111], ["O", 0.1513, 0.3268, 0.9624], ["O", 0.3143, 0.7063, 0.6377], ["Ta", 0.3555, 0.5054, 0.8455], ["O", 0.6864, 0.2462, 0.7696], ["O", 0.8257, 0.4746, 0.8394], ["O", 0.1283, 0.3386, 0.6349], ["O", 0.6995, 0.0013, 0.6792], ["In", 0.8156, 0.0189, 0.8824], ["O", 0.4534, 0.9404, 0.7398], ["O", 0.732, 0.8688, 0.6344], ["O", 0.8356, 0.1892, 0.9609], ["O", 0.1807, 0.0151, 0.9096], ["Ta", 0.9129, 0.6487, 0.818], ["Ta", 0.4206, 0.3614, 0.7309], ["O", 0.2322, 0.2586, 0.7373], ["Ta", 0.8002, 0.4721, 0.6561], ["Ta", 0.6559, 0.1373, 0.6613], ["O", 0.7442, 0.0969, 0.7306], ["Ta", 0.1663, 0.0158, 0.6564], ["O", 0.6348, 0.2012, 0.828], ["O", 0.8181, 0.6228, 0.6343], ["O", 0.4606, 0.7514, 0.693], ["O", 0.8123, 0.3703, 0.9198], ["Ta", 0.554, 0.1203, 0.794], ["O", 0.4527, 0.7356, 0.9066], ["O", 0.7255, 0.5132, 0.6864], ["Ta", 0.4731, 0.3491, 0.9317], ["O", 0.0037, 0.0124, 0.6358], ["O", 0.6905, 0.7965, 0.7951], ["O", 0.9431, 0.0905, 0.7617], ["O", 0.2914, 0.1626, 0.6339], ["O", 0.2969, 0.0835, 0.6863], ["O", 0.9667, 0.172, 0.6813], ["O", 0.8849, 0.2429, 0.8079], ["O", 0.5187, 0.0209, 0.9606], ["O", 0.7425, 0.8084, 0.8948], ["Ta", 0.2807, 0.7222, 0.8914], ["O", 0.198, 0.9725, 0.7403], ["O", 0.1548, 0.8625, 0.6377], ["O", 0.6616, 0.0205, 0.7874], ["O", 0.2575, 0.8247, 0.6942], ["O", 0.6412, 0.3083, 0.9627], ["Ta", 0.9301, 0.5634, 0.9314], ["O", 0.2555, 0.3103, 0.856], ["Ta", 0.0075, 0.3342, 0.6625], ["Ta", 0.997, 0.1819, 0.9462], ["O", 0.0027, 0.0447, 0.8635], ["O", 0.8099, 0.2059, 0.8753], ["O", 0.3482, 0.1677, 0.9604], ["O", 0.9896, 0.0283, 0.9625], ["O", 0.5269, 0.0257, 0.6346], ["Ta", 0.2759, 0.9476, 0.8294], ["O", 0.6798, 0.9383, 0.8477], ["O", 0.3637, 0.8938, 0.9161], ["O", 0.009, 0.5087, 0.9613], ["O", 0.8061, 0.6357, 0.7876], ["O", 0.4403, 0.4432, 0.6965], ["Ta", 0.831, 0.3043, 0.843], ["O", 0.4749, 0.4615, 0.9613], ["O", 0.5023, 0.1805, 0.9177], ["O", 0.0003, 0.3629, 0.7634], ["O", 0.367, 0.7288, 0.9626], ["In", 0.0507, 0.0337, 0.7328], ["Ta", 0.6699, 0.1968, 0.9342], ["Ta", 0.8485, 0.9618, 0.6657], ["O", 0.5336, 0.5521, 0.859], ["Ta", 0.7109, 0.7161, 0.7612], ["O", 0.5564, 0.5266, 0.7522], ["Ta", 0.3509, 0.0185, 0.7184], ["Ta", 0.5161, 0.8515, 0.9393], ["O", 0.6701, 0.0327, 0.9182], ["Ta", 0.2867, 0.6928, 0.6765], ["Ta", 0.5847, 0.8609, 0.8158]]}, "structure_after_r2scan": {"lattice_angstrom": [[9.567, 5.524, 0.0], [-9.567, 5.524, 0.0], [0.0, 0.0, 46.99]], "sites_fractional": [["Ga", 0.997, 0.4995, 0.5972], ["Ga", 0.1644, 0.8355, 0.5979], ["Ga", 0.9964, 0.0028, 0.5962], ["Ga", 0.164, 0.3349, 0.5964], ["Ga", 0.332, 0.6678, 0.5976], ["Ga", 0.3292, 0.168, 0.5968], ["Ga", 0.5007, 0.5063, 0.6003], ["Ga", 0.6715, 0.8354, 0.5982], ["Ga", 0.4998, 0.0006, 0.5957], ["Ga", 0.6618, 0.3307, 0.5955], ["Ga", 0.832, 0.6656, 0.5959], ["Ga", 0.8323, 0.1691, 0.596], ["N", 0.1638, 0.6686, 0.5844], ["N", 0.3317, 0.0006, 0.5837], ["N", 0.1634, 0.1685, 0.5828], ["N", 0.3324, 0.5019, 0.5843], ["N", 0.5017, 0.8326, 0.5844], ["N", 0.4967, 0.3361, 0.5847], ["N", 0.6668, 0.6682, 0.5836], ["N", 0.8325, 0.0034, 0.5827], ["N", 0.6656, 0.1678, 0.5823], ["N", 0.8304, 0.497, 0.5827], ["N", 0.9982, 0.8352, 0.5836], ["N", 0.9981, 0.3358, 0.5826], ["Ga", 0.1661, 0.6669, 0.5424], ["Ga", 0.3328, 1.0, 0.5421], ["Ga", 0.1661, 0.1671, 0.5417], ["Ga", 0.3337, 0.5003, 0.5426], ["Ga", 0.5007, 0.8329, 0.5424], ["Ga", 0.4994, 0.3345, 0.5425], ["Ga", 0.6662, 0.6666, 0.5423], ["Ga", 0.8331, 0.0003, 0.5417], ["Ga", 0.667, 0.1671, 0.5413], ["Ga", 0.8333, 0.4994, 0.5416], ["Ga", 0.9998, 0.8336, 0.542], ["Ga", 0.9998, 0.3338, 0.5417], ["N", 0.0, 0.5, 0.5282], ["N", 0.1667, 0.8333, 0.5282], ["N", 0.0, 0.0, 0.5282], ["N", 0.1667, 0.3333, 0.5282], ["N", 0.3333, 0.6667, 0.5282], ["N", 0.3333, 0.1667, 0.5282], ["N", 0.5, 0.5, 0.5282], ["N", 0.6667, 0.8333, 0.5282], ["N", 0.5, 0.0, 0.5282], ["N", 0.6667, 0.3333, 0.5282], ["N", 0.8333, 0.6667, 0.5282], ["N", 0.8333, 0.1667, 0.5282], ["Ga", 0.0, 0.5, 0.4866], ["Ga", 0.1667, 0.8333, 0.4866], ["Ga", 0.0, 0.0, 0.4866], ["Ga", 0.1667, 0.3333, 0.4866], ["Ga", 0.3333, 0.6667, 0.4866], ["Ga", 0.3333, 0.1667, 0.4866], ["Ga", 0.5, 0.5, 0.4866], ["Ga", 0.6667, 0.8333, 0.4866], ["Ga", 0.5, 0.0, 0.4866], ["Ga", 0.6667, 0.3333, 0.4866], ["Ga", 0.8333, 0.6667, 0.4866], ["Ga", 0.8333, 0.1667, 0.4866], ["N", 0.1667, 0.6667, 0.4729], ["N", 0.3333, 1.0, 0.4729], ["N", 0.1667, 0.1667, 0.4729], ["N", 0.3333, 0.5, 0.4729], ["N", 0.5, 0.8333, 0.4729], ["N", 0.5, 0.3333, 0.4729], ["N", 0.6667, 0.6667, 0.4729], ["N", 0.8333, 1.0, 0.4729], ["N", 0.6667, 0.1667, 0.4729], ["N", 0.8333, 0.5, 0.4729], ["N", 0.0, 0.8333, 0.4729], ["N", 1.0, 0.3333, 0.4729], ["Ga", 0.1667, 0.6667, 0.4313], ["Ga", 0.3333, 1.0, 0.4313], ["Ga", 0.1667, 0.1667, 0.4313], ["Ga", 0.3333, 0.5, 0.4313], ["Ga", 0.5, 0.8333, 0.4313], ["Ga", 0.5, 0.3333, 0.4313], ["Ga", 0.6667, 0.6667, 0.4313], ["Ga", 0.8333, 1.0, 0.4313], ["Ga", 0.6667, 0.1667, 0.4313], ["Ga", 0.8333, 0.5, 0.4313], ["Ga", 0.0, 0.8333, 0.4313], ["Ga", 1.0, 0.3333, 0.4313], ["N", 0.0, 0.5, 0.4177], ["N", 0.1667, 0.8333, 0.4177], ["N", 0.0, 0.0, 0.4177], ["N", 0.1667, 0.3333, 0.4177], ["N", 0.3333, 0.6667, 0.4177], ["N", 0.3333, 0.1667, 0.4177], ["N", 0.5, 0.5, 0.4177], ["N", 0.6667, 0.8333, 0.4177], ["N", 0.5, 0.0, 0.4177], ["N", 0.6667, 0.3333, 0.4177], ["N", 0.8333, 0.6667, 0.4177], ["N", 0.8333, 0.1667, 0.4177], ["Ga", 0.0, 0.5, 0.376], ["Ga", 0.1667, 0.8333, 0.376], ["Ga", 0.0, 0.0, 0.376], ["Ga", 0.1667, 0.3333, 0.376], ["Ga", 0.3333, 0.6667, 0.376], ["Ga", 0.3333, 0.1667, 0.376], ["Ga", 0.5, 0.5, 0.376], ["Ga", 0.6667, 0.8333, 0.376], ["Ga", 0.5, 0.0, 0.376], ["Ga", 0.6667, 0.3333, 0.376], ["Ga", 0.8333, 0.6667, 0.376], ["Ga", 0.8333, 0.1667, 0.376], ["N", 0.1667, 0.6667, 0.3624], ["N", 0.3333, 1.0, 0.3624], ["N", 0.1667, 0.1667, 0.3624], ["N", 0.3333, 0.5, 0.3624], ["N", 0.5, 0.8333, 0.3624], ["N", 0.5, 0.3333, 0.3624], ["N", 0.6667, 0.6667, 0.3624], ["N", 0.8333, 1.0, 0.3624], ["N", 0.6667, 0.1667, 0.3624], ["N", 0.8333, 0.5, 0.3624], ["N", 0.0, 0.8333, 0.3624], ["N", 1.0, 0.3333, 0.3624], ["H", 0.3333, 1.0, 0.3407], ["H", 0.1667, 0.1667, 0.3407], ["H", 0.3333, 0.5, 0.3407], ["H", 0.5, 0.8333, 0.3407], ["H", 0.6667, 0.6667, 0.3407], ["H", 0.6667, 0.1667, 0.3407], ["H", 0.8333, 0.5, 0.3407], ["H", 0.0, 0.8333, 0.3407], ["H", 1.0, 0.3333, 0.3407], ["Ga", 0.0022, 0.4972, 0.0001], ["Ga", 0.1691, 0.8328, 0.0004], ["Ga", 0.0009, 0.9987, 0.0016], ["Ga", 0.1704, 0.3344, 0.0012], ["Ga", 0.3367, 0.6708, 1.0], ["Ga", 0.3369, 0.1655, 0.0003], ["Ga", 0.4996, 0.496, 0.9989], ["Ga", 0.6688, 0.8316, 0.0], ["Ga", 0.5026, 0.9996, 0.001], ["Ga", 0.6652, 0.3314, 0.0007], ["Ga", 0.8388, 0.6602, 0.9965], ["Ga", 0.8327, 0.1671, 0.0022], ["N", 0.1679, 0.6663, 0.0135], ["N", 0.3359, 0.9992, 0.0141], ["N", 0.1704, 0.166, 0.0137], ["N", 0.3362, 0.5025, 0.0129], ["N", 0.5044, 0.8348, 0.0146], ["N", 0.5, 0.3319, 0.0143], ["N", 0.6712, 0.6631, 0.0113], ["N", 0.8335, 0.9994, 0.0141], ["N", 0.6673, 0.1663, 0.0144], ["N", 0.8341, 0.4962, 0.0135], ["N", 0.9995, 0.8301, 0.0126], ["N", 0.0022, 0.3315, 0.0144], ["Ga", 0.167, 0.6667, 0.0551], ["Ga", 0.3338, 0.0001, 0.0554], ["Ga", 0.1676, 0.1668, 0.0553], ["Ga", 0.3342, 0.5009, 0.0549], ["Ga", 0.5007, 0.8337, 0.0555], ["Ga", 0.4999, 0.3332, 0.0554], ["Ga", 0.6678, 0.6658, 0.054], ["Ga", 0.8328, 0.9996, 0.0555], ["Ga", 0.6664, 0.1667, 0.0557], ["Ga", 0.8334, 0.4999, 0.0548], ["Ga", 0.9993, 0.8319, 0.0547], ["Ga", 0.0004, 0.3336, 0.0556], ["N", 0.0, 0.5, 0.0689], ["N", 0.1667, 0.8333, 0.0689], ["N", 0.0, 0.0, 0.0689], ["N", 0.1667, 0.3333, 0.0689], ["N", 0.3333, 0.6667, 0.0689], ["N", 0.3333, 0.1667, 0.0689], ["N", 0.5, 0.5, 0.0689], ["N", 0.6667, 0.8333, 0.0689], ["N", 0.5, 0.0, 0.0689], ["N", 0.6667, 0.3333, 0.0689], ["N", 0.8333, 0.6667, 0.0689], ["N", 0.8333, 0.1667, 0.0689], ["Ga", 0.0, 0.5, 0.1105], ["Ga", 0.1667, 0.8333, 0.1105], ["Ga", 0.0, 0.0, 0.1105], ["Ga", 0.1667, 0.3333, 0.1105], ["Ga", 0.3333, 0.6667, 0.1105], ["Ga", 0.3333, 0.1667, 0.1105], ["Ga", 0.5, 0.5, 0.1105], ["Ga", 0.6667, 0.8333, 0.1105], ["Ga", 0.5, 0.0, 0.1105], ["Ga", 0.6667, 0.3333, 0.1105], ["Ga", 0.8333, 0.6667, 0.1105], ["Ga", 0.8333, 0.1667, 0.1105], ["N", 0.1667, 0.6667, 0.1242], ["N", 0.3333, 1.0, 0.1242], ["N", 0.1667, 0.1667, 0.1242], ["N", 0.3333, 0.5, 0.1242], ["N", 0.5, 0.8333, 0.1242], ["N", 0.5, 0.3333, 0.1242], ["N", 0.6667, 0.6667, 0.1242], ["N", 0.8333, 1.0, 0.1242], ["N", 0.6667, 0.1667, 0.1242], ["N", 0.8333, 0.5, 0.1242], ["N", 0.0, 0.8333, 0.1242], ["N", 1.0, 0.3333, 0.1242], ["Ga", 0.1667, 0.6667, 0.1658], ["Ga", 0.3333, 1.0, 0.1658], ["Ga", 0.1667, 0.1667, 0.1658], ["Ga", 0.3333, 0.5, 0.1658], ["Ga", 0.5, 0.8333, 0.1658], ["Ga", 0.5, 0.3333, 0.1658], ["Ga", 0.6667, 0.6667, 0.1658], ["Ga", 0.8333, 1.0, 0.1658], ["Ga", 0.6667, 0.1667, 0.1658], ["Ga", 0.8333, 0.5, 0.1658], ["Ga", 0.0, 0.8333, 0.1658], ["Ga", 1.0, 0.3333, 0.1658], ["N", 0.0, 0.5, 0.1794], ["N", 0.1667, 0.8333, 0.1794], ["N", 0.0, 0.0, 0.1794], ["N", 0.1667, 0.3333, 0.1794], ["N", 0.3333, 0.6667, 0.1794], ["N", 0.3333, 0.1667, 0.1794], ["N", 0.5, 0.5, 0.1794], ["N", 0.6667, 0.8333, 0.1794], ["N", 0.5, 0.0, 0.1794], ["N", 0.6667, 0.3333, 0.1794], ["N", 0.8333, 0.6667, 0.1794], ["N", 0.8333, 0.1667, 0.1794], ["Ga", 0.0, 0.5, 0.2211], ["Ga", 0.1667, 0.8333, 0.2211], ["Ga", 0.0, 0.0, 0.2211], ["Ga", 0.1667, 0.3333, 0.2211], ["Ga", 0.3333, 0.6667, 0.2211], ["Ga", 0.3333, 0.1667, 0.2211], ["Ga", 0.5, 0.5, 0.2211], ["Ga", 0.6667, 0.8333, 0.2211], ["Ga", 0.5, 0.0, 0.2211], ["Ga", 0.6667, 0.3333, 0.2211], ["Ga", 0.8333, 0.6667, 0.2211], ["Ga", 0.8333, 0.1667, 0.2211], ["N", 0.1667, 0.6667, 0.2347], ["N", 0.3333, 1.0, 0.2347], ["N", 0.1667, 0.1667, 0.2347], ["N", 0.3333, 0.5, 0.2347], ["N", 0.5, 0.8333, 0.2347], ["N", 0.5, 0.3333, 0.2347], ["N", 0.6667, 0.6667, 0.2347], ["N", 0.8333, 1.0, 0.2347], ["N", 0.6667, 0.1667, 0.2347], ["N", 0.8333, 0.5, 0.2347], ["N", 0.0, 0.8333, 0.2347], ["N", 1.0, 0.3333, 0.2347], ["H", 0.3333, 1.0, 0.2564], ["H", 0.1667, 0.1667, 0.2564], ["H", 0.3333, 0.5, 0.2564], ["H", 0.5, 0.8333, 0.2564], ["H", 0.6667, 0.6667, 0.2564], ["H", 0.6667, 0.1667, 0.2564], ["H", 0.8333, 0.5, 0.2564], ["H", 0.0, 0.8333, 0.2564], ["H", 1.0, 0.3333, 0.2564], ["O", 0.3145, 0.2669, 0.9106], ["Ta", 0.1822, 0.1228, 0.8789], ["O", 0.1013, 0.8001, 0.8179], ["O", 0.2856, 0.8, 0.8597], ["O", 0.0177, 0.1471, 0.9076], ["O", 0.5256, 0.1094, 0.6888], ["O", 0.2709, 0.5384, 0.8742], ["O", 0.4536, 0.1674, 0.7367], ["O", 0.1889, 0.8599, 0.9615], ["O", 0.6013, 0.7401, 0.7438], ["O", 0.6034, 0.4666, 0.9078], ["Ta", 0.306, 0.9924, 0.9358], ["O", 0.863, 0.7698, 0.7445], ["Ta", 0.8491, 0.13, 0.7657], ["O", 0.8315, 0.6769, 0.8462], ["O", 0.2744, 0.0453, 0.8553], ["Ta", 0.7214, 0.6239, 0.8808], ["O", 0.0405, 0.541, 0.8015], ["O", 0.038, 0.3708, 0.8417], ["O", 0.0002, 0.9513, 0.6874], ["O", 0.2552, 0.4247, 0.8084], ["O", 0.8306, 0.1754, 0.6355], ["Ta", 0.0747, 0.3919, 0.8007], ["O", 0.8684, 0.614, 0.8996], ["O", 0.4977, 0.5353, 0.6376], ["O", 0.1353, 0.4877, 0.6835], ["O", 0.8216, 0.3215, 0.6772], ["Ta", 0.6112, 0.8662, 0.7161], ["O", 0.9738, 0.4785, 0.6371], ["O", 0.6571, 0.8357, 0.961], ["In", 0.5786, 0.5836, 0.6767], ["O", 0.4485, 0.9019, 0.8145], ["O", 0.6586, 0.3185, 0.6366], ["O", 0.4305, 0.6631, 0.8273], ["O", 0.8674, 0.6323, 0.9584], ["O", 0.7258, 0.8027, 0.6914], ["O", 0.3745, 0.0635, 0.7991], ["O", 0.1154, 0.6276, 0.9113], ["O", 0.149, 0.3153, 0.9618], ["O", 0.3158, 0.6855, 0.6363], ["Ta", 0.3547, 0.4825, 0.8465], ["O", 0.6968, 0.1987, 0.7659], ["O", 0.844, 0.4504, 0.8429], ["O", 0.1276, 0.3342, 0.6345], ["O", 0.6838, 0.9962, 0.6789], ["In", 0.8238, 0.997, 0.8824], ["O", 0.4713, 0.9065, 0.7292], ["O", 0.7279, 0.86, 0.6357], ["O", 0.8331, 0.1781, 0.9612], ["O", 0.1844, 0.9938, 0.9096], ["Ta", 0.9224, 0.6178, 0.8194], ["Ta", 0.4133, 0.3141, 0.7341], ["O", 0.2251, 0.2098, 0.7399], ["Ta", 0.8026, 0.4753, 0.6565], ["Ta", 0.6501, 0.1378, 0.6613], ["O", 0.7614, 0.0323, 0.7312], ["Ta", 0.1579, 0.004, 0.6566], ["O", 0.6488, 0.1853, 0.8248], ["O", 0.8298, 0.6254, 0.6338], ["O", 0.456, 0.6937, 0.6914], ["O", 0.8166, 0.3564, 0.9199], ["Ta", 0.5624, 0.0904, 0.7921], ["O", 0.4616, 0.724, 0.9067], ["O", 0.7297, 0.5235, 0.6864], ["Ta", 0.4736, 0.3339, 0.9323], ["O", 0.9987, 0.0089, 0.6364], ["O", 0.6832, 0.7475, 0.7976], ["O", 0.9514, 0.0415, 0.7656], ["O", 0.2878, 0.1511, 0.6349], ["O", 0.2708, 0.0537, 0.6891], ["O", 0.9588, 0.1616, 0.6801], ["O", 0.8894, 0.2067, 0.8074], ["O", 0.5154, 0.0096, 0.9607], ["O", 0.7458, 0.7873, 0.8946], ["Ta", 0.2857, 0.7027, 0.8918], ["O", 0.1988, 0.9208, 0.7387], ["O", 0.1509, 0.8555, 0.6373], ["O", 0.6642, 0.9815, 0.7873], ["O", 0.2737, 0.809, 0.6899], ["O", 0.6395, 0.3019, 0.9619], ["Ta", 0.9354, 0.552, 0.9318], ["O", 0.26, 0.2867, 0.8563], ["Ta", 0.0008, 0.3263, 0.6609], ["Ta", 0.9947, 0.1705, 0.9457], ["O", 0.0094, 0.0215, 0.8634], ["O", 0.809, 0.1782, 0.875], ["O", 0.3478, 0.1536, 0.9606], ["O", 0.9881, 0.0193, 0.9626], ["O", 0.5253, 0.0247, 0.6339], ["Ta", 0.2846, 0.9242, 0.8288], ["O", 0.6876, 0.9128, 0.8477], ["O", 0.3663, 0.8773, 0.9163], ["O", 0.0083, 0.492, 0.9617], ["O", 0.8083, 0.5907, 0.7896], ["O", 0.4401, 0.4028, 0.7001], ["Ta", 0.8389, 0.2757, 0.8425], ["O", 0.4738, 0.4502, 0.961], ["O", 0.503, 0.166, 0.9179], ["O", 0.0093, 0.3164, 0.7629], ["O", 0.3687, 0.7151, 0.9623], ["In", 0.0484, 0.9807, 0.7342], ["Ta", 0.6722, 0.1854, 0.9343], ["Ta", 0.843, 0.9622, 0.6664], ["O", 0.5361, 0.5322, 0.8582], ["Ta", 0.7043, 0.6624, 0.7642], ["O", 0.551, 0.4723, 0.757], ["Ta", 0.3559, 0.9873, 0.7159], ["Ta", 0.5183, 0.84, 0.9394], ["O", 0.6698, 0.0213, 0.9187], ["Ta", 0.2896, 0.6658, 0.6747], ["Ta", 0.5884, 0.8287, 0.8166]]}, "definitions": "The barrier for holes is the channel's valence edge less the insulator's, and that for electrons is the insulator's conduction edge less the channel's. By our own rule, the glass's valence edge passes over one filled level for every 20 anions, which in oxides usually puts it 0.2 to 0.7 eV under the highest, and with nitrogen can put it further. Its conduction edge passes over up to as many empty levels that are spread over fewer than ten atoms.", "run_times": ["r²SCAN and HSE06 on the channel's crystal (4 atoms): 11 s on 16 vCPUs (Intel Xeon).", "melt, quench and vibrations of the glass with PET-MAD, 6 runs (102 atoms): 977 to 1,163 s each on 4 vCPUs (Intel Xeon).", "r²SCAN relaxation of the glass in the DFT code, 6 runs (102 atoms): 359 to 1,834 s each on 16 vCPUs (Intel Xeon).", "levels of the glass in the DFT code, once with HSE06 and twice with dielectric-dependent PBE0, 6 runs (102 atoms): 379 to 1,268 s each on 16 vCPUs (Intel Xeon).", "melt and quench of the insulator on the channel with PET-MAD, 10 runs (279 atoms): 822 to 1,448 s each on 16 vCPUs (AMD EPYC, Intel Xeon).", "r²SCAN relaxation of the stack in the DFT code, 10 runs (369 atoms): 423 to 1,060 s each on 16 vCPUs (Intel Xeon)."]}